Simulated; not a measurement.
{"formula": "Co(VO)2(PO4)2·4H2O", "space_group": "P-1", "property": "shifts of the vibrations at Γ with pressure", "method": {"name": "harmonic modes at Γ, from force constants by displacements in r²SCAN+U, in cells with 2% less and more volume, with the shape and atoms relaxed, in the same magnetic order", "program": "The DFT code, with our own scripts for the modes and their slopes", "known_error": "We haven't tested a magnet's slopes against measurement, but in 14 insulators without moments, half of 62 measured slopes, all under 10 cm⁻¹ per GPa, were met within 0.4."}, "notes": ["A Grüneisen parameter is −d ln ν/d ln V, and a slope is that times the frequency over the bulk modulus, both at zero pressure and 0 K.", "In our tests, two codes' Grüneisen parameters differed by up to 0.15 for lines above 170 cm⁻¹, and mostly by up to 0.4 for those from 90 to 150, and none under 90 was compared. For a line near 90 cm⁻¹ that pressure softens fast, they were −5.9 and −4.4.", "Polar modes are taken at their transverse frequencies.", "The remaining notes are on the crystal's structure and ground state.", "The crystal's structure is within 0.1 Å of space group I4/m.", "In our tests on oxides, the gap in r²SCAN with a U missed measured ones by 0.5 eV on average, and was about as often too wide as too narrow.", "r²SCAN+U can choose the wrong magnetic order, or give one to a crystal that really has none.", "With a U, an order of the d orbitals can distort a crystal far more than it really does."], "caution": "The crystal's structure or ground state is in some doubt; see the notes after the results.", "values": {"highest_mode_slope_cm-1_per_GPa": -7.2, "highest_mode_gruneisen_parameter": -0.16, "least_gruneisen_parameter_of_modes_from_50_cm-1": -2.5, "modes": [{"frequency_cm-1": 88, "symmetry": "Ag", "allowed_in": "Raman", "gruneisen_parameter": -2.5, "slope_cm-1_per_GPa": -2.8, "kinetic_energy_and_motion": "O 96%; shifts H₂O groups"}, {"frequency_cm-1": 94, "symmetry": "Au", "allowed_in": "infrared", "gruneisen_parameter": 1.0, "slope_cm-1_per_GPa": 1.2, "kinetic_energy_and_motion": "O 43%, Co 38%"}, {"frequency_cm-1": 95, "symmetry": "Au", "allowed_in": "infrared", "gruneisen_parameter": 1.0, "slope_cm-1_per_GPa": 1.2, "kinetic_energy_and_motion": "O 44%, Co 37%"}, {"frequency_cm-1": 115, "symmetry": "Ag", "allowed_in": "Raman", "gruneisen_parameter": -0.5, "slope_cm-1_per_GPa": -0.8, "kinetic_energy_and_motion": "O 69%, V 28%"}, {"frequency_cm-1": 115, "symmetry": "Ag", "allowed_in": "Raman", "gruneisen_parameter": -0.6, "slope_cm-1_per_GPa": -0.9, "kinetic_energy_and_motion": "O 68%, V 29%"}, {"frequency_cm-1": 134, "symmetry": "Ag", "allowed_in": "Raman", "gruneisen_parameter": 0.8, "slope_cm-1_per_GPa": 1.3, "kinetic_energy_and_motion": "O 97%"}, {"frequency_cm-1": 149, "symmetry": "Ag", "allowed_in": "Raman", "gruneisen_parameter": 0.7, "slope_cm-1_per_GPa": 1.2, "kinetic_energy_and_motion": "O 65%, P 34%"}, {"frequency_cm-1": 176, "symmetry": "Au", "allowed_in": "infrared", "gruneisen_parameter": 0.29, "slope_cm-1_per_GPa": 0.7, "kinetic_energy_and_motion": "O 78%"}, {"frequency_cm-1": 178, "symmetry": "Au", "allowed_in": "infrared", "gruneisen_parameter": 0.25, "slope_cm-1_per_GPa": 0.6, "kinetic_energy_and_motion": "O 85%"}, {"frequency_cm-1": 187, "symmetry": "Ag", "allowed_in": "Raman", "gruneisen_parameter": 2.58, "slope_cm-1_per_GPa": 6.1, "kinetic_energy_and_motion": "O 73%; shifts H₂O groups"}, {"frequency_cm-1": 192, "symmetry": "Au", "allowed_in": "infrared", "gruneisen_parameter": 1.64, "slope_cm-1_per_GPa": 4.0, "kinetic_energy_and_motion": "Co 58%, O 29%"}, {"frequency_cm-1": 201, "symmetry": "Ag", "allowed_in": "Raman", "gruneisen_parameter": 1.77, "slope_cm-1_per_GPa": 4.5, "kinetic_energy_and_motion": "O 69%; shifts H₂O groups"}, {"frequency_cm-1": 209, "symmetry": "Ag", "allowed_in": "Raman", "gruneisen_parameter": 1.06, "slope_cm-1_per_GPa": 2.8, "kinetic_energy_and_motion": "V 67%, O 32%"}, {"frequency_cm-1": 215, "symmetry": "Au", "allowed_in": "infrared", "gruneisen_parameter": 0.93, "slope_cm-1_per_GPa": 2.5, "kinetic_energy_and_motion": "O 79%"}, {"frequency_cm-1": 216, "symmetry": "Au", "allowed_in": "infrared", "gruneisen_parameter": 0.8, "slope_cm-1_per_GPa": 2.2, "kinetic_energy_and_motion": "O 82%"}, {"frequency_cm-1": 221, "symmetry": "Ag", "allowed_in": "Raman", "gruneisen_parameter": 0.85, "slope_cm-1_per_GPa": 2.4, "kinetic_energy_and_motion": "O 93%; shifts H₂O groups"}, {"frequency_cm-1": 222, "symmetry": "Au", "allowed_in": "infrared", "gruneisen_parameter": 2.61, "slope_cm-1_per_GPa": 7.3, "kinetic_energy_and_motion": "O 81%, H 16%; shifts H₂O groups"}, {"frequency_cm-1": 232, "symmetry": "Ag", "allowed_in": "Raman", "gruneisen_parameter": 1.51, "slope_cm-1_per_GPa": 4.4, "kinetic_energy_and_motion": "O 84%"}, {"frequency_cm-1": 232, "symmetry": "Ag", "allowed_in": "Raman", "gruneisen_parameter": 1.58, "slope_cm-1_per_GPa": 4.6, "kinetic_energy_and_motion": "O 88%"}, {"frequency_cm-1": 246, "symmetry": "Au", "allowed_in": "infrared", "gruneisen_parameter": 2.6, "slope_cm-1_per_GPa": 8.1, "kinetic_energy_and_motion": "O 69%, V 18%; shifts H₂O groups"}, {"frequency_cm-1": 247, "symmetry": "Ag", "allowed_in": "Raman", "gruneisen_parameter": -0.31, "slope_cm-1_per_GPa": -1.0, "kinetic_energy_and_motion": "O 71%, V 16%"}, {"frequency_cm-1": 254, "symmetry": "Ag", "allowed_in": "Raman", "gruneisen_parameter": 0.02, "slope_cm-1_per_GPa": 0.1, "kinetic_energy_and_motion": "O 73%"}, {"frequency_cm-1": 279, "symmetry": "Au", "allowed_in": "infrared", "gruneisen_parameter": 0.26, "slope_cm-1_per_GPa": 0.9, "kinetic_energy_and_motion": "O 97%"}, {"frequency_cm-1": 286, "symmetry": "Au", "allowed_in": "infrared", "gruneisen_parameter": 1.28, "slope_cm-1_per_GPa": 4.6, "kinetic_energy_and_motion": "O 35%, V 31%, Co 18%"}, {"frequency_cm-1": 300, "symmetry": "Au", "allowed_in": "infrared", "gruneisen_parameter": 0.04, "slope_cm-1_per_GPa": 0.2, "kinetic_energy_and_motion": "O 85%"}, {"frequency_cm-1": 300, "symmetry": "Au", "allowed_in": "infrared", "gruneisen_parameter": 0.04, "slope_cm-1_per_GPa": 0.1, "kinetic_energy_and_motion": "O 85%"}, {"frequency_cm-1": 302, "symmetry": "Ag", "allowed_in": "Raman", "gruneisen_parameter": 0.99, "slope_cm-1_per_GPa": 3.8, "kinetic_energy_and_motion": "O 90%; shifts H₂O groups"}, {"frequency_cm-1": 352, "symmetry": "Ag", "allowed_in": "Raman", "gruneisen_parameter": 0.65, "slope_cm-1_per_GPa": 2.9, "kinetic_energy_and_motion": "O 89%; shifts H₂O groups"}, {"frequency_cm-1": 362, "symmetry": "Au", "allowed_in": "infrared", "gruneisen_parameter": -0.03, "slope_cm-1_per_GPa": -0.1, "kinetic_energy_and_motion": "O 96%"}, {"frequency_cm-1": 382, "symmetry": "Au", "allowed_in": "infrared", "gruneisen_parameter": 0.65, "slope_cm-1_per_GPa": 3.1, "kinetic_energy_and_motion": "O 66%, Co 24%; shifts H₂O groups"}, {"frequency_cm-1": 384, "symmetry": "Au", "allowed_in": "infrared", "gruneisen_parameter": 0.65, "slope_cm-1_per_GPa": 3.1, "kinetic_energy_and_motion": "O 65%, Co 24%; shifts H₂O groups"}, {"frequency_cm-1": 425, "symmetry": "Ag", "allowed_in": "Raman", "gruneisen_parameter": 1.67, "slope_cm-1_per_GPa": 9.0, "kinetic_energy_and_motion": "O 62%, V 34%"}, {"frequency_cm-1": 426, "symmetry": "Ag", "allowed_in": "Raman", "gruneisen_parameter": 1.68, "slope_cm-1_per_GPa": 9.1, "kinetic_energy_and_motion": "O 64%, V 34%"}, {"frequency_cm-1": 440, "symmetry": "Au", "allowed_in": "infrared", "gruneisen_parameter": 1.63, "slope_cm-1_per_GPa": 9.1, "kinetic_energy_and_motion": "O 58%, V 36%"}, {"frequency_cm-1": 440, "symmetry": "Au", "allowed_in": "infrared", "gruneisen_parameter": 1.63, "slope_cm-1_per_GPa": 9.1, "kinetic_energy_and_motion": "O 58%, V 36%"}, {"frequency_cm-1": 446, "symmetry": "Ag", "allowed_in": "Raman", "gruneisen_parameter": 0.18, "slope_cm-1_per_GPa": 1.0, "kinetic_energy_and_motion": "O 98%"}, {"frequency_cm-1": 503, "symmetry": "Au", "allowed_in": "infrared", "gruneisen_parameter": 0.98, "slope_cm-1_per_GPa": 6.2, "kinetic_energy_and_motion": "O 98%"}, {"frequency_cm-1": 507, "symmetry": "Ag", "allowed_in": "Raman", "gruneisen_parameter": 0.07, "slope_cm-1_per_GPa": 0.4, "kinetic_energy_and_motion": "H 76%, O 17%; turns H₂O groups"}, {"frequency_cm-1": 534, "symmetry": "Ag", "allowed_in": "Raman", "gruneisen_parameter": -0.02, "slope_cm-1_per_GPa": -0.1, "kinetic_energy_and_motion": "H 60%, O 25%; turns H₂O groups"}, {"frequency_cm-1": 540, "symmetry": "Au", "allowed_in": "infrared", "gruneisen_parameter": 0.35, "slope_cm-1_per_GPa": 2.4, "kinetic_energy_and_motion": "O 57%, P 32%"}, {"frequency_cm-1": 541, "symmetry": "Au", "allowed_in": "infrared", "gruneisen_parameter": 0.35, "slope_cm-1_per_GPa": 2.4, "kinetic_energy_and_motion": "O 57%, P 32%"}, {"frequency_cm-1": 556, "symmetry": "Ag", "allowed_in": "Raman", "gruneisen_parameter": 0.92, "slope_cm-1_per_GPa": 6.5, "kinetic_energy_and_motion": "O 94%"}, {"frequency_cm-1": 565, "symmetry": "Au", "allowed_in": "infrared", "gruneisen_parameter": -0.46, "slope_cm-1_per_GPa": -3.2, "kinetic_energy_and_motion": "H 87%; turns H₂O groups"}, {"frequency_cm-1": 574, "symmetry": "Ag", "allowed_in": "Raman", "gruneisen_parameter": 0.4, "slope_cm-1_per_GPa": 2.9, "kinetic_energy_and_motion": "O 56%, P 18%"}, {"frequency_cm-1": 580, "symmetry": "Ag", "allowed_in": "Raman", "gruneisen_parameter": 0.28, "slope_cm-1_per_GPa": 2.1, "kinetic_energy_and_motion": "O 47%, H 29%"}, {"frequency_cm-1": 609, "symmetry": "Au", "allowed_in": "infrared", "gruneisen_parameter": -0.27, "slope_cm-1_per_GPa": -2.1, "kinetic_energy_and_motion": "H 88%; turns H₂O groups"}, {"frequency_cm-1": 629, "symmetry": "Ag", "allowed_in": "Raman", "gruneisen_parameter": 0.76, "slope_cm-1_per_GPa": 6.0, "kinetic_energy_and_motion": "O 69%, P 17%"}, {"frequency_cm-1": 669, "symmetry": "Au", "allowed_in": "infrared", "gruneisen_parameter": 0.62, "slope_cm-1_per_GPa": 5.3, "kinetic_energy_and_motion": "O 74%, P 21%"}, {"frequency_cm-1": 726, "symmetry": "Au", "allowed_in": "infrared", "gruneisen_parameter": 1.87, "slope_cm-1_per_GPa": 17.1, "kinetic_energy_and_motion": "H 92%; turns H₂O groups"}, {"frequency_cm-1": 728, "symmetry": "Au", "allowed_in": "infrared", "gruneisen_parameter": 1.88, "slope_cm-1_per_GPa": 17.3, "kinetic_energy_and_motion": "H 93%; turns H₂O groups"}, {"frequency_cm-1": 769, "symmetry": "Ag", "allowed_in": "Raman", "gruneisen_parameter": 1.17, "slope_cm-1_per_GPa": 11.4, "kinetic_energy_and_motion": "H 82%; turns H₂O groups"}, {"frequency_cm-1": 817, "symmetry": "Ag", "allowed_in": "Raman", "gruneisen_parameter": 1.28, "slope_cm-1_per_GPa": 13.2, "kinetic_energy_and_motion": "H 93%; turns H₂O groups"}, {"frequency_cm-1": 851, "symmetry": "Ag", "allowed_in": "Raman", "gruneisen_parameter": 0.64, "slope_cm-1_per_GPa": 6.9, "kinetic_energy_and_motion": "H 96%; turns H₂O groups"}, {"frequency_cm-1": 852, "symmetry": "Au", "allowed_in": "infrared", "gruneisen_parameter": 0.55, "slope_cm-1_per_GPa": 5.9, "kinetic_energy_and_motion": "H 95%; turns H₂O groups"}, {"frequency_cm-1": 856, "symmetry": "Ag", "allowed_in": "Raman", "gruneisen_parameter": 0.6, "slope_cm-1_per_GPa": 6.5, "kinetic_energy_and_motion": "H 96%; turns H₂O groups"}, {"frequency_cm-1": 892, "symmetry": "Au", "allowed_in": "infrared", "gruneisen_parameter": 0.63, "slope_cm-1_per_GPa": 7.1, "kinetic_energy_and_motion": "H 87%; turns H₂O groups"}, {"frequency_cm-1": 974, "symmetry": "Au", "allowed_in": "infrared", "gruneisen_parameter": 0.51, "slope_cm-1_per_GPa": 6.3, "kinetic_energy_and_motion": "O 97%; stretches P–O"}, {"frequency_cm-1": 989, "symmetry": "Ag", "allowed_in": "Raman", "gruneisen_parameter": 0.53, "slope_cm-1_per_GPa": 6.6, "kinetic_energy_and_motion": "O 96%; stretches P–O"}, {"frequency_cm-1": 1002, "symmetry": "Ag", "allowed_in": "Raman", "gruneisen_parameter": 0.66, "slope_cm-1_per_GPa": 8.4, "kinetic_energy_and_motion": "O 59%, P 41%; stretches P–O"}, {"frequency_cm-1": 1005, "symmetry": "Au", "allowed_in": "infrared", "gruneisen_parameter": 0.5, "slope_cm-1_per_GPa": 6.4, "kinetic_energy_and_motion": "O 58%, P 40%; stretches P–O"}, {"frequency_cm-1": 1005, "symmetry": "Au", "allowed_in": "infrared", "gruneisen_parameter": 0.5, "slope_cm-1_per_GPa": 6.4, "kinetic_energy_and_motion": "O 58%, P 40%; stretches P–O"}, {"frequency_cm-1": 1009, "symmetry": "Ag", "allowed_in": "Raman", "gruneisen_parameter": 0.49, "slope_cm-1_per_GPa": 6.2, "kinetic_energy_and_motion": "O 56%, P 41%; stretches P–O"}, {"frequency_cm-1": 1009, "symmetry": "Ag", "allowed_in": "Raman", "gruneisen_parameter": 0.49, "slope_cm-1_per_GPa": 6.3, "kinetic_energy_and_motion": "O 56%, P 41%; stretches P–O"}, {"frequency_cm-1": 1015, "symmetry": "Au", "allowed_in": "infrared", "gruneisen_parameter": 0.49, "slope_cm-1_per_GPa": 6.3, "kinetic_energy_and_motion": "O 70%, V 18%; stretches V–O"}, {"frequency_cm-1": 1031, "symmetry": "Ag", "allowed_in": "Raman", "gruneisen_parameter": 0.36, "slope_cm-1_per_GPa": 4.6, "kinetic_energy_and_motion": "O 77%, V 21%; stretches V–O"}, {"frequency_cm-1": 1118, "symmetry": "Au", "allowed_in": "infrared", "gruneisen_parameter": 0.45, "slope_cm-1_per_GPa": 6.4, "kinetic_energy_and_motion": "O 64%, P 30%; stretches P–O"}, {"frequency_cm-1": 1592, "symmetry": "Au", "allowed_in": "infrared", "gruneisen_parameter": -0.02, "slope_cm-1_per_GPa": -0.5, "kinetic_energy_and_motion": "H 93%; bends H₂O groups"}, {"frequency_cm-1": 1592, "symmetry": "Au", "allowed_in": "infrared", "gruneisen_parameter": -0.02, "slope_cm-1_per_GPa": -0.4, "kinetic_energy_and_motion": "H 93%; bends H₂O groups"}, {"frequency_cm-1": 1605, "symmetry": "Ag", "allowed_in": "Raman", "gruneisen_parameter": -0.03, "slope_cm-1_per_GPa": -0.6, "kinetic_energy_and_motion": "H 93%; bends H₂O groups"}, {"frequency_cm-1": 1621, "symmetry": "Ag", "allowed_in": "Raman", "gruneisen_parameter": -0.02, "slope_cm-1_per_GPa": -0.3, "kinetic_energy_and_motion": "H 93%; bends H₂O groups"}, {"frequency_cm-1": 3442, "symmetry": "Ag", "allowed_in": "Raman", "gruneisen_parameter": -0.1, "slope_cm-1_per_GPa": -4.4, "kinetic_energy_and_motion": "H 96%; stretches O–H symmetrically"}, {"frequency_cm-1": 3448, "symmetry": "Au", "allowed_in": "infrared", "gruneisen_parameter": -0.09, "slope_cm-1_per_GPa": -3.9, "kinetic_energy_and_motion": "H 96%; stretches O–H symmetrically"}, {"frequency_cm-1": 3451, "symmetry": "Au", "allowed_in": "infrared", "gruneisen_parameter": -0.09, "slope_cm-1_per_GPa": -4.1, "kinetic_energy_and_motion": "H 96%; stretches O–H symmetrically"}, {"frequency_cm-1": 3479, "symmetry": "Ag", "allowed_in": "Raman", "gruneisen_parameter": -0.1, "slope_cm-1_per_GPa": -4.2, "kinetic_energy_and_motion": "H 95%; stretches O–H"}, {"frequency_cm-1": 3500, "symmetry": "Ag", "allowed_in": "Raman", "gruneisen_parameter": -0.17, "slope_cm-1_per_GPa": -7.6, "kinetic_energy_and_motion": "H 92%; stretches O–H antisymmetrically"}, {"frequency_cm-1": 3508, "symmetry": "Ag", "allowed_in": "Raman", "gruneisen_parameter": -0.16, "slope_cm-1_per_GPa": -6.9, "kinetic_energy_and_motion": "H 93%; stretches O–H"}, {"frequency_cm-1": 3510, "symmetry": "Au", "allowed_in": "infrared", "gruneisen_parameter": -0.17, "slope_cm-1_per_GPa": -7.6, "kinetic_energy_and_motion": "H 92%; stretches O–H antisymmetrically"}, {"frequency_cm-1": 3518, "symmetry": "Au", "allowed_in": "infrared", "gruneisen_parameter": -0.16, "slope_cm-1_per_GPa": -7.2, "kinetic_energy_and_motion": "H 92%; stretches O–H antisymmetrically"}], "bulk_modulus_GPa": 79, "percent_change_of_axes_for_1_percent_of_volume": {"a": 0.28, "b": 0.28, "c": 0.41}}, "structure": {"cell": {"a": 6.252, "b": 6.252, "c": 7.977, "alpha": 112.9, "beta": 112.57, "gamma": 90.01}, "sites": [["Co", "1a", 0, 0, 0], ["V", "2i", 0.2756, 0.2764, 0.5533], ["H", "2i", 0.1179, 0.3042, 0.885], ["H", "2i", 0.2428, 0.4178, 0.1232], ["H", "2i", 0.2983, 0.7601, 0.8815], ["H", "2i", 0.4193, 0.8827, 0.1199], ["P", "2i", 0.2501, 0.7498, 0.5001], ["O", "2i", 0.0137, 0.2968, 0.6372], ["O", "2i", 0.1581, 0.1575, 0.3138], ["O", "2i", 0.1917, 0.2702, 0.002], ["O", "2i", 0.2698, 0.8097, 0.0023], ["O", "2i", 0.2952, 0.6211, 0.6372], ["O", "2i", 0.3387, 0.0147, 0.6367], ["O", "2i", 0.3806, 0.6598, 0.3637]], "relaxed_in": "r²SCAN+U (U = 2.3 eV on Co and 1 eV on V)", "starting_structure": "a measured one from the Crystallography Open Database"}, "ground_state": {"method": "r²SCAN+U", "program": "dft", "energy_above_hull_meV_per_atom": 0, "magnetic_order": "antiferromagnetic", "kind_of_order_is_decided_in_this_method": false}, "notes_on_the_results": {"notes": ["A separate calculation of its harmonic spectrum, by frozen waves, found no imaginary mode at its own wavevectors.", "The remaining notes are on the crystal's structure and ground state.", "The crystal's relaxation began in space group I4/m with 27 atoms in the primitive cell, and didn't keep that symmetry.", "The magnetic order is undecided, since the lowest states are too close to rank with confidence.", "The gap depends on the order: in r²SCAN+U and on the same k-points, another state, with a net moment of 5.0 μB per formula unit, has a gap that is 0.21 eV narrower."]}, "run_times": {"this_property": ["r²SCAN+U relaxation in a fixed cell, 9 runs (54 atoms, 90 k-points, spin-polarised): from 82 s (2 steps) to 4.2 min (6 steps) on 16 vCPUs (AMD EPYC), summing to 26 min.", "r²SCAN+U finite-difference Γ-point phonons with their ground state, 3 runs (54 atoms, 36 k-points, spin-polarised): 51 min to 4.0 h each on 16 vCPUs, summing to 6.6 h.", "Together these used 113 vCPU-hours."]}}